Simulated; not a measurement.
{"material": "amorphous Li₃₅Al₃₄Si₃₁ oxide", "family": "silicate glasses and oxynitrides", "design": {"base": "Al", "second": "Si", "second_percent": 31, "third": "Li", "third_percent": 35, "fourth": null, "fourth_percent": 0, "nitrogen": 0}, "nominal_atomic_percent": {"Al": 14.75, "Li": 15.18, "O": 56.62, "Si": 13.45}, "method": "One cell of this glass, which learned potentials quenched from the melt and DFT then relaxed. One cell's values scatter about the glass's. Springs kept the hot anions from pairing. So fast a quench leaves more disorder than a real glass has, and the composition may really crystallise or unmix. VASP then calculated the cells in r²SCAN+rVV10 at one k-point, without spin. A cell counts as relaxed if no force is over 0.15 eV/Å. A learned potential proposes how the ions follow a strain or a field, and directions in which it slides are pinned. That can leave one cell's modulus a fifth too high. The moduli are Voigt's averages, an upper bound. Neighbours are counted within 1.32 times the cation's usual distance to its three nearest anions, and their means are over the cations. The mean bond length averages each kind of bond's median. The formation energy is from the elements' crystals and molecules, whose runs had their own cutoff and k-meshes, with no correction. The electrons' responses are plain r²SCAN's. The spectrum is of independent electrons on a finer mesh, with the empty bands raised by HSE06's shift. Tauc's line is fitted where α is 30,000 to 200,000 per cm, and no gap is given where it ends well below the cells' lowest transitions. The index is at 633 nm, from ε∞ in a finite field, with that spectrum's dispersion.", "check_against_measurements": {"summary": "Against measurements on dense films and bulk glasses of oxides and oxynitrides, this method's mean error, and its root-mean-square error in a change, were: density 1% low and 5% (45 cases); Young's modulus 18% low and 21% (29 cases); index 1% high and 3% (34 cases); dielectric constant κ 3% low and 37% (76 cases); Tauc gap 13% low and 23% (31 cases, and 1 with no value). Over amorphous materials of all sorts, they were 1% high and 2% for 50 bond lengths, and 1% high and 13% for 53 coordination numbers. No formation energy or thermal conductivity was compared.", "properties": {"density": {"bar": "met", "least_change_taken_as_resolved": "12%"}, "Young's modulus": {"bar": "missed, with an error in a change of 21% (23% among films), against a bar of 11% and 64% for predicting no change", "least_change_taken_as_resolved": "26%"}, "refractive index": {"bar": "missed, with an error in a change of 4.1% among films, against a bar of 3.5% and 19% for predicting no change", "least_change_taken_as_resolved": "7%"}, "dielectric constant κ": {"bar": "missed, with an error in a change of 37% (45% among films), against a bar of 15% and 90% for predicting no change", "least_change_taken_as_resolved": "45%"}, "Tauc gap": {"bar": "missed, with an error in a change of 23%, against a bar of 9% and 39% for predicting no change", "least_change_taken_as_resolved": "26%"}, "mean bond length": {"bar": "missed, with an error in a change of 2.7% among films, against a bar of 2% and 22% for predicting no change", "least_change_taken_as_resolved": "4%"}, "mean coordination number": {"bar": "missed, with an error in a change of 13% (15% among films), against a bar of 10% and 69% for predicting no change", "least_change_taken_as_resolved": "17%"}}}, "atoms_in_the_cell": {"Al": 15, "Li": 15, "O": 56, "Si": 13}, "density_g_per_cm3": 2.697, "youngs_modulus_gpa": 103.238, "mean_coordination": 4.14, "mean_bond_length_angstrom": 1.829, "formation_energy_ev_per_atom": -2.949, "static_dielectric_constant": 8.796, "refractive_index": 1.605, "tauc_gap_ev": 5.969, "bulk_modulus_gpa": 67.172, "shear_modulus_gpa": 41.5, "electronic_dielectric_constant": 2.541, "hse06_gap_between_levels_at_gamma_ev": 5.845, "failures": [], "structure_from_the_learned_potential": {"cubic_cell_side_angstrom": 10.303, "positions_angstrom": {"Al": [[2.167, 5.803, 6.9], [0.294, 4.858, 8.894], [6.324, 6.786, 1.145], [6.285, 1.497, 9.776], [7.151, 7.713, 6.787], [3.402, 5.657, 4.208], [8.318, 4.82, 2.581], [2.298, 1.691, 3.329], [3.57, 9.269, 10.235], [10.155, 0.113, 2.372], [3.579, 8.704, 5.922], [9.968, 7.531, 6.133], [1.436, 6.986, 0.325], [8.931, 9.839, 7.906], [6.396, 6.243, 4.58]], "Li": [[0.012, 0.101, 5.39], [8.869, 7.299, 9.161], [0.735, 4.559, 4.913], [7.551, 8.991, 3.651], [2.396, 8.936, 2.656], [4.175, 7.32, 8.588], [7.194, 3.621, 5.106], [8.881, 2.287, 0.733], [5.06, 0.915, 4.783], [1.752, 8.797, 8.093], [3.355, 3.727, 8.802], [5.227, 3.645, 3.397], [0.887, 4.344, 1.926], [8.986, 4.95, 6.41], [5.645, 0.356, 1.694]], "O": [[4.865, 4.359, 7.546], [7.451, 5.319, 1.041], [9.209, 3.552, 4.927], [8.677, 7.041, 7.252], [2.204, 0.03, 9.97], [8.951, 1.259, 7.631], [7.131, 0.261, 0.393], [4.054, 5.0, 2.711], [6.999, 5.171, 6.123], [2.199, 5.487, 0.937], [3.033, 1.339, 4.856], [0.149, 6.48, 9.573], [9.507, 1.015, 3.799], [7.208, 4.965, 8.733], [4.2, 3.85, 0.374], [5.839, 6.885, 7.669], [4.81, 9.254, 8.965], [7.237, 7.713, 5.058], [5.948, 1.199, 8.115], [9.764, 5.767, 2.765], [2.934, 7.377, 6.885], [4.152, 9.129, 1.618], [4.74, 6.323, 5.011], [2.005, 4.887, 8.379], [10.231, 1.042, 0.85], [2.516, 9.982, 6.728], [0.881, 1.736, 6.322], [8.826, 9.322, 1.975], [3.849, 2.235, 2.588], [9.429, 4.108, 10.111], [4.795, 6.319, 0.457], [10.202, 7.919, 4.377], [5.061, 9.598, 6.325], [3.359, 2.36, 7.15], [7.217, 9.313, 7.597], [1.026, 2.958, 3.435], [6.919, 4.908, 3.569], [0.861, 1.975, 8.869], [1.767, 6.087, 3.832], [5.896, 7.451, 2.752], [1.544, 0.209, 2.807], [2.156, 2.396, 0.708], [8.902, 3.172, 2.389], [5.235, 3.003, 5.2], [2.65, 7.855, 9.751], [2.97, 4.543, 5.681], [4.715, 1.343, 0.297], [9.183, 9.28, 9.543], [3.668, 8.592, 4.12], [7.157, 2.887, 0.003], [7.33, 7.896, 0.295], [5.853, 10.016, 3.42], [9.899, 3.811, 7.593], [10.132, 9.159, 6.825], [0.559, 6.015, 6.267], [1.026, 7.76, 1.915]], "Si": [[3.757, 2.415, 0.997], [7.827, 4.321, 10.057], [1.248, 1.256, 10.254], [2.452, 1.235, 6.342], [4.19, 3.514, 6.279], [10.21, 2.241, 7.576], [9.708, 2.635, 3.723], [6.201, 5.323, 7.508], [8.137, 9.288, 0.492], [5.667, 9.959, 7.778], [3.783, 5.264, 1.135], [4.911, 8.768, 3.053], [0.502, 6.933, 3.233]]}}, "structure_relaxed_by_dft": {"cubic_cell_side_angstrom": 10.291, "positions_angstrom": {"Al": [[2.158, 5.794, 6.897], [0.293, 4.851, 8.889], [6.316, 6.773, 1.142], [6.273, 1.501, 9.758], [7.147, 7.705, 6.769], [3.394, 5.649, 4.205], [8.308, 4.816, 2.579], [2.302, 1.688, 3.334], [3.576, 9.264, 10.224], [10.147, 0.093, 2.375], [3.578, 8.689, 5.92], [9.969, 7.531, 6.129], [1.426, 6.986, 0.319], [8.921, 9.834, 7.897], [6.378, 6.247, 4.548]], "Li": [[0.039, 0.06, 5.348], [8.846, 7.291, 9.147], [0.753, 4.535, 4.905], [7.579, 8.994, 3.65], [2.403, 8.921, 2.654], [4.173, 7.302, 8.596], [7.185, 3.609, 5.108], [8.835, 2.244, 0.737], [5.063, 0.904, 4.79], [1.75, 8.788, 8.095], [3.353, 3.711, 8.795], [5.238, 3.642, 3.387], [0.872, 4.278, 1.855], [8.975, 4.965, 6.394], [5.656, 0.389, 1.711]], "O": [[4.859, 4.356, 7.541], [7.447, 5.318, 1.038], [9.193, 3.541, 4.93], [8.672, 7.033, 7.237], [2.215, 0.044, 9.964], [8.921, 1.266, 7.64], [7.132, 0.276, 0.391], [4.037, 4.991, 2.707], [6.985, 5.174, 6.104], [2.184, 5.484, 0.928], [3.033, 1.348, 4.861], [0.141, 6.472, 9.56], [9.492, 1.002, 3.795], [7.209, 4.962, 8.718], [4.191, 3.846, 0.371], [5.838, 6.886, 7.661], [4.812, 9.248, 8.955], [7.231, 7.705, 5.041], [5.942, 1.209, 8.094], [9.741, 5.775, 2.775], [2.928, 7.365, 6.883], [4.162, 9.117, 1.615], [4.729, 6.317, 5.007], [1.998, 4.873, 8.368], [10.217, 1.029, 0.858], [2.516, 9.966, 6.727], [0.871, 1.731, 6.318], [8.813, 9.299, 1.977], [3.852, 2.221, 2.586], [9.429, 4.095, 10.109], [4.787, 6.314, 0.451], [10.198, 7.939, 4.375], [5.057, 9.59, 6.311], [3.347, 2.362, 7.158], [7.213, 9.302, 7.586], [1.027, 2.95, 3.44], [6.901, 4.896, 3.557], [0.855, 1.974, 8.859], [1.773, 6.105, 3.829], [5.89, 7.422, 2.756], [1.544, 0.206, 2.818], [2.14, 2.406, 0.72], [8.896, 3.169, 2.386], [5.23, 2.998, 5.198], [2.647, 7.854, 9.744], [2.961, 4.538, 5.674], [4.704, 1.338, 0.286], [9.175, 9.269, 9.532], [3.672, 8.596, 4.118], [7.135, 2.892, 0.006], [7.308, 7.894, 0.293], [5.874, 9.999, 3.418], [9.879, 3.817, 7.587], [10.13, 9.156, 6.826], [0.557, 6.007, 6.249], [1.014, 7.765, 1.903]], "Si": [[3.749, 2.409, 0.995], [7.823, 4.319, 10.045], [1.24, 1.258, 10.245], [2.444, 1.233, 6.345], [4.18, 3.509, 6.275], [10.185, 2.244, 7.569], [9.696, 2.624, 3.724], [6.197, 5.32, 7.496], [8.126, 9.279, 0.492], [5.668, 9.951, 7.765], [3.77, 5.261, 1.129], [4.919, 8.757, 3.053], [0.501, 6.938, 3.23]]}}, "run_times": ["melt and quench on the learned potential PET-MAD-S 1.6 (with VASP's single points, to correct its pressure), 6 runs (99 to 102 atoms): 5,829 to 6,080 s each on 4 vCPUs (Intel Xeon).", "r²SCAN+rVV10 relaxation in VASP, 6 runs (99 to 102 atoms): 238 to 414 s each on 16 vCPUs (AMD EPYC).", "r²SCAN response to a field in VASP, 4 runs (99 to 102 atoms): 467 to 572 s each on 16 vCPUs (AMD EPYC, Intel Xeon).", "r²SCAN+rVV10 force constants in VASP, 4 runs (99 to 102 atoms): 335 to 556 s each on 16 vCPUs (AMD EPYC, Intel Xeon).", "r²SCAN+rVV10 elastic constants in VASP, 6 runs (99 to 102 atoms): 578 to 1,043 s each on 16 vCPUs (AMD EPYC, Intel Xeon).", "HSE06 levels in VASP, 4 runs (99 to 102 atoms): 109 to 127 s each on 16 vCPUs (AMD EPYC).", "r²SCAN optical spectrum in VASP, 4 runs (99 to 102 atoms): 316 to 548 s each on 16 vCPUs (AMD EPYC, Intel Xeon)."]}